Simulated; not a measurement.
{"formula": "Hf3ZrO8", "space_group": "P1", "property": "point defect", "of": {"defect": "interstitial H"}, "method": {"name": "HSE06 supercell at one k-point, with the atoms held where r²SCAN left them after a search in PBEsol, and corrected for its size", "program": "VASP 6.6.1, with our DFT code for the band gap and the permittivities, and pydefect 0.10.1 for the correction", "known_error": "Hydrogen's levels were 0.09 eV from measured ones on average in eight semiconductors, though in wide gaps it came out deep where a shallow state is also seen."}, "notes": ["Charges from +1 to −1 were calculated, in a supercell of 96 atoms whose images lie 10.5 Å apart. There, at one mean-value k-point, away from Γ, VASP relaxed eleven defect structures with PBEsol, and then, with r²SCAN, the best at each charge that the defect held. A relaxation stops, often at its first step in the second functional, once it is predicted to gain under 4 meV more in the first or 8 meV in the second, and that gain is counted. One that runs out of steps may have up to 50 meV left. The size correction (after Kumagai and Oba) uses a static permittivity of 20 to 25 by axis.", "Only its likeliest places were calculated, so a lower one may have been missed. Only the nearest neighbours are listed, so longer bonds may be left out.", "The remaining notes are on the crystal's structure and ground state.", "The gap in r²SCAN is typically 20 to 30% too narrow, by our tests."], "caution": "Some of these results are doubtful; see the notes after them.", "structure": {"cell": {"a": 5.041, "b": 5.069, "c": 5.256, "alpha": 90.09, "beta": 90.01, "gamma": 90.15}, "sites": [["Hf", "1a", 0, 0, 0], ["Hf", "1a", 0, 0.5007, 0.4353], ["Hf", "1a", 0.5346, 0.5004, 0.9356], ["Zr", "1a", 0.5329, 0.0008, 0.4989], ["O", "1a", 0.1954, 0.1417, 0.3358], ["O", "1a", 0.2008, 0.6429, 0.1035], ["O", "1a", 0.3369, 0.1406, 0.8374], ["O", "1a", 0.3373, 0.6371, 0.6027], ["O", "1a", 0.7301, 0.2514, 0.1981], ["O", "1a", 0.7312, 0.7498, 0.2353], ["O", "1a", 0.8069, 0.2504, 0.7001], ["O", "1a", 0.8076, 0.7491, 0.7367]], "relaxed_in": "r²SCAN", "starting_structure": "an ordered model of a disordered alloy, made by putting other elements into a structure from the Materials Project or the Crystallography Open Database and relaxing it with the learned potential PET-OMat"}, "values": {"host_band_gap_eV": 5.78, "stable_charges": [1, -1], "transition_levels": [{"charges": "+1/-1", "above_valence_band_eV": 3.97, "below_conduction_band_eV": 1.81}]}, "ground_state": {"method": "r²SCAN", "program": "our DFT code", "energy_above_hull_meV_per_atom": 20, "magnetic_order": "none"}, "repeats": [{"of": "the study of a defect in HSE06", "report": ["Our DFT code repeated one HSE06 run for each charge that counts, on the structure that was picked from VASP's runs, with its own PAW files. Counting from the valence-band top, it has (+1/−1) at 4.00 eV (3.97 eV). VASP's values are in brackets. The gap, the step from the supercell's k-point to the true valence-band top and the permittivity weren't repeated. Our DFT code's orbitals weren't examined, so VASP's runs decide which states count."], "run_times": {"this_calculation": ["Our DFT code, HSE06 single point, 4 runs (1 k-point): from 89 s (97 atoms, charged cell) to 3.6 min (97 atoms, spin-polarised) on 16 vCPUs (AMD EPYC), summing to 8.2 min.", "pydefect, finite-size charge corrections, 2 runs: 3 s each on 4 vCPUs (AMD EPYC).", "Our DFT code, r²SCAN single point with band energies (12 atoms, 128 k-points, bands at 26 k-points): 20 s on 4 vCPUs (AMD EPYC).", "Together these used 2.2 vCPU-hours."]}}], "notes_on_the_results": {"notes": ["VASP then ran HSE06 on four of the defect's structures and on the perfect cell, with the atoms held. Those are the states that were stable in r²SCAN or might become so, and the hybrid hasn't tested any other charge. The valence-band top is the perfect cell's highest level, moved by r²SCAN's step from its k-point to the true top, and the gap of 5.8 eV is HSE06's by our DFT code. These values leave out spin–orbit coupling, which narrows the ground state's gap by 0.03 eV.", "As the Fermi level rises through the gap, the defect's charge goes from +1 to −1. (+1/−1) lies 3.97 eV above the valence-band top and 1.81 eV below the conduction-band bottom. It takes more than one electron at once (negative U), and there the charge 0 lies 1.23 eV higher.", "Counting from the valence-band top, the study from r²SCAN's energies, in the same gap, has (+1/−1) at 3.86 eV.", "At a charge of +1, it has 1 O at 0.99 Å. At a charge of −1, it has 1 Zr at 1.92 Å, 1 Hf at 2.01 Å and 4 O at 2.10 to 2.30 Å.", "HSE06 often makes so wide a gap too narrow, by a few tenths of an eV or, in the widest, by over 2 eV, so levels may lie further from one edge or both than is given, and one just inside the true gap may be missed."]}, "run_times": {"this_property": ["Our DFT code, r²SCAN single point (12 atoms, 90 k-points): 11 s on 4 vCPUs (AMD EPYC).", "Our DFT code, HSE06 single point with band energies (12 atoms, 36 k-points, bands at 2 k-points): 37 s on 16 vCPUs (AMD EPYC).", "Our DFT code, r²SCAN single point with band energies (12 atoms, 128 k-points, bands at 4 k-points): 13 s on 4 vCPUs (AMD EPYC).", "Our DFT code, r²SCAN DFPT Γ-point phonons, permittivity and Born charges with their ground state (12 atoms, 90 k-points, 90-point k-mesh for the density and further k-points of its own for the field's response): 76 s on 16 vCPUs (Intel Xeon).", "pydefect, finite-size charge corrections, 21 runs: 2 to 5 s each on 4 vCPUs (AMD EPYC), summing to 59 s.", "Its runs, timed or not, include those on the perfect crystal, and the semilocal search for the defect's structures."]}}